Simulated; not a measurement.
{"formula": "YNi2GaSi", "space_group": "P4/nmm", "property": "optical response and colour of a metal", "method": {"name": "r²SCAN", "program": "dft", "known_error": "In our tests on 21 metals, its reflectance near 633 nm missed the measured one by 4 percentage points in the median, but by 19 to 28 in copper, TiN and AuAl₂, and in an earlier test by 38 in VN."}, "notes": ["The spectrum is that of independent particles, without local fields or spin–orbit coupling. The free electrons' damping isn't calculated, but taken as 0.1 eV. The transitions between bands are smeared by 0.1 eV, and their lifetimes, which would smooth peaks and dips, are left out.", "A reflectance is a flat surface's at normal incidence, and the colour is that of its mirror reflection in daylight. They and ε are means over polarisations. The film is free-standing and has that mean ε, and the sunlight is AM1.5G. The sphere is far smaller than the wavelength, and a value for a range is a mean over photon energy.", "The lowest plasmon is taken as the first energy at which ε₁ rises through zero with an ε₂ under 2, or under 5 if that zero is sharp. The strongest peak of energy loss can lie far higher. Over 8 eV ε₁ often grazes zero, so the plasmon can be many eV wide, and another zero could have counted. Its energy hasn't been tested against measurement."], "structure": {"origin_choice": 2, "cell": {"a": 3.972, "c": 9.684}, "sites": [["Y", "2c", 0.25, 0.25, 0.2456], ["Ni", "2a", 0.75, 0.25, 0], ["Ni", "2c", 0.25, 0.25, 0.6437], ["Ga", "2b", 0.75, 0.25, 0.5], ["Si", "2c", 0.25, 0.25, 0.8762]], "relaxed_in": "r²SCAN", "starting_structure": "a guess, made by putting other elements into another crystal's structure, and relaxing or resizing it with learned potentials"}, "values": {"unscreened_plasma_energy_of_free_electrons_eV": 4.86, "least_unscreened_plasma_energy_over_polarisations_eV": 3.86, "polarisation_of_plasmon_and_onset": "across c", "lowest_plasmon_eV": 16.5, "interband_onset_eV": null, "reflectance_percent": {"450 nm": 45, "550 nm": 50, "633 nm": 55, "650 nm": 54}, "permittivity_at_633_nm": {"ε1": -4.0, "ε2": 14}, "interband_ε2": {"0.5 eV": 93, "0.75 eV": 38, "1 eV": 22, "1.25 eV": 16, "1.5 eV": 12, "2 eV": 13, "3 eV": 7.8, "5 eV": 7.9}, "plasmonic_quality_−ε1/ε2_at_633_nm": 0.27, "colour_CIELAB": {"L*": 77, "a*": 1, "b*": 7, "C*": 7}, "sunlight_absorbed_by_an_opaque_piece_percent": 38, "daylight_through_a_10_nm_film_percent": 35, "width_of_hyperbolic_range_eV": 0.0, "absorption_of_a_small_sphere_in_water_um2_per_um3": {"400 to 700 nm": 24, "700 to 1350 nm": 6.9}, "mean_interband_ε2_from_800_to_2500_nm": 30}, "ground_state": {"method": "r²SCAN", "program": "dft", "energy_above_hull_meV_per_atom": 0, "magnetic_order": "none"}, "notes_on_the_results": {"notes": ["The free electrons' plasma energy is 4.86 eV (5.3 across c and 3.9 along c). The plasmon is given for light polarised across c, where the crystal conducts best. That polarisation's ε₁ first rises through zero at 3.20 eV, but with an ε₂ of 7.5 that is too damped to count as a plasmon. The lowest zero that is sharp, or has little loss, is the plasmon at 16.50 eV.", "Up to 8 eV, the mean ε₂ of the transitions between bands has a local peak of 9.5 at 4.2 eV. For light polarised across c, the ε₂ of the transitions between bands is already over 1 at 0.3 eV, the lowest energy that is looked at, so no onset is given. A clear window, in which it stays under 1 just above the plasmon, is looked for only where the plasmon lies under 5 eV.", "At 633 nm, depending on the polarisation, it reflects 55% across c and 57% along c, a contrast of 3 points by the unrounded values.", "The absorption of a small sphere of it in water has no strong, clear peak between 0.5 and 5 eV, but rises to 52 μm² per μm³ by 5 eV. The sphere's plasmon needs ε₁ near −3.5 and a small ε₂.", "From 5.24 eV to 5.88 eV, ε₁ is negative for one polarisation and positive for another, and that is the widest of several such stretches. But to count as hyperbolic it has to be larger in size than ε₂ in both, and no such range is 0.05 eV wide. Within that stretch it comes nearest at 5.44 eV, where ε is 0.80 + 7.3i across c and −0.47 + 8.0i along c."]}, "run_times": {"this_property": ["r²SCAN single point with independent-particle optics (10 atoms, 384 k-points, 192-point k-mesh for the optics, 145 bands, k·p interpolation between the k-points): 84 s on 4 vCPUs (AMD EPYC)."]}}